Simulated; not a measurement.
{"formula": "HgSe", "space_group": "F-43m", "property": "the band gap in LAK, TASK, mTASK or HLE17, semilocal stand-ins for a hybrid", "method": {"name": "a meta-GGA made for gaps, starting from the crystal as relaxed in r²SCAN+rVV10", "program": "VASP 6.6.1", "settings": {"functional": "TASK"}, "run_in": "TASK", "in_general": "Each meta-GGA is self-consistent on the ground state's structure and magnetic order, without spin–orbit coupling. In our tests against measured gaps, mean errors for s–p semiconductors and wide-gap insulators were: TASK +0.1 and −0.5 eV, mTASK +0.4 and +0.5, LAK −0.2 and −2.4, HLE17 −0.3 and −1.7, and r²SCAN −0.6 and −2.5. All were low for oxides with empty d shells, and TASK averaged −0.7 in oxides and fluorides. VASP gives the levels, and our own scripts find the band edges. Any check in GPAW calls Libxc through a wrapper of our own for LAK and HLE17, and makes some of its PAW files afresh."}, "structure": {"cell": {"a": 6.144}, "sites": [["Hg", "4a", 0, 0, 0], ["Se", "4c", 0.25, 0.25, 0.25]], "relaxed_in": "r²SCAN+rVV10", "starting_structure": "a measured one from the Crystallography Open Database"}, "values": {"band_gap_in_TASK_in_eV": 0, "excess_of_the_least_direct_gap_over_the_band_gap_in_TASK_in_eV": null}, "notes_on_the_results": {"notes": ["Band gap in TASK, by VASP, on the structure that r²SCAN+rVV10 gave: none, or under 0.05 eV, as the valence and conduction bands touch or nearly do. Both edges are at Γ. The bands cross or nearly do, for instance at Γ.", "Band gap in r²SCAN+rVV10 itself, by our DFT code in the ground state: none, or under 0.05 eV, as the valence and conduction bands touch or nearly do. Both edges are at Γ. The bands cross or nearly do, for instance at Γ."]}, "run_times": {"this_calculation": ["VASP, TASK ground state and band-edge search (2 atoms, 7×7×7 k-mesh): 90 s on 16 vCPUs (AMD EPYC)."]}}